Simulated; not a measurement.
{"formula": "ZnMnGa4Se8", "space_group": "P-4", "property": "phonon spectrum", "method": {"name": "harmonic phonons by finite displacements in r²SCAN+rVV10", "program": "The DFT code for the forces and phonopy 4.13 for the interpolation, with our own scripts for the force constants and sums", "known_error": "In our tests of r²SCAN on magnetic insulators, mostly with a U, the highest optical frequency at Γ, without any longitudinal shift, was typically 1% from the measured one and at worst 35% (17 crystals), and the entropy, which lacks the spins' part, up to 22% too low (4)."}, "notes": ["The force constants are from frozen waves at 8 distinct wavevectors, on a superlattice that is at least 11 Å across.", "Its magnetic state has less symmetry than its space group, as has any distortion that comes with it, which can split modes, and where it makes two kinds of one named point, the softer is listed.", "The LO–TO splitting is from Born charges and ε∞ found by perturbation theory with PBEsol+U, on the crystal as relaxed in PBEsol+U, with a U of 3.9 eV on Mn, so the longitudinal modes and the highest frequency are less sure than the rest.", "The sums over the modes are given whether or not the crystal survives to each temperature, and leave out anharmonicity, thermal expansion and the spins' part.", "An instability between the calculated wavevectors could be missed, as could a weak one to a uniform strain.", "The Debye temperature is that of a Debye spectrum with the same mean frequency, and can lie far from the usual one, which rests on the sound waves.", "The dispersion's lines are in the reciprocal axes of the conventional cell, and run from Γ up to the wave that doubles the primitive cell. A point with * is interpolated, which is least sure for the lowest branches, and can make a real mode imaginary. At ζ = 0 the longitudinal modes have their shift for that direction. The moments make some equivalent directions unlike. Each line is only one of those, and its indices don't say which.", "The remaining notes are on the crystal's structure and ground state.", "Without a U, the gap in r²SCAN+rVV10 of a compound with moments on an open d shell can be several times too narrow.", "r²SCAN+rVV10 can choose the wrong magnetic order, or give one to a crystal that really has none."], "structure": {"cell": {"a": 5.584, "c": 10.842}, "sites": [["Zn", "1a", 0, 0, 0], ["Mn", "1d", 0.5, 0.5, 0.5], ["Ga", "1b", 0, 0, 0.5], ["Ga", "1c", 0.5, 0.5, 0], ["Ga", "2g", 0, 0.5, 0.2478], ["Se", "4h", 0.2309, 0.2527, 0.6359], ["Se", "4h", 0.2423, 0.7345, 0.8678]], "relaxed_in": "r²SCAN+rVV10", "starting_structure": "a calculated one from the Materials Project"}, "values": {"has_imaginary_modes": false, "highest_frequency_cm-1": 273, "optical_frequencies_at_gamma_cm-1": [62, 62, 69, 69, 76, 78, 78, 88, 88, 91, 94, 104, 104, 104, 123, 138, 142, 181, 184, 193, 193, 203, 205, 215, 220, 220, 226, 236, 236, 237, 238, 238, 246, 249, 250, 255, 263, 263, 272], "frequencies_at_zone_boundary_cm-1": {"Z": [37, 37, 40, 40, 54, 55, 74, 74, 79, 79, 85, 86, 94, 94, 99, 99, 116, 117, 145, 146, 186, 188, 193, 193, 193, 198, 220, 220, 221, 236, 236, 239, 239, 239, 243, 244, 254, 254, 257, 257, 273, 273], "M": [46, 46, 54, 54, 59, 61, 66, 66, 67, 67, 76, 78, 90, 94, 103, 103, 128, 128, 162, 164, 184, 184, 190, 192, 197, 197, 215, 223, 223, 229, 229, 235, 240, 240, 245, 248, 248, 248, 257, 258, 263, 265], "R": [47, 48, 61, 63, 70, 70, 80, 80, 83, 84, 89, 92, 93, 94, 103, 106, 119, 119, 145, 148, 162, 163, 189, 190, 197, 207, 209, 223, 224, 227, 227, 231, 240, 244, 246, 249, 252, 254, 258, 259, 267, 270], "X": [52, 56, 57, 59, 62, 63, 71, 72, 86, 88, 95, 95, 96, 100, 102, 104, 118, 118, 145, 147, 165, 167, 185, 188, 199, 205, 209, 222, 225, 227, 227, 233, 240, 245, 246, 249, 250, 255, 256, 258, 269, 272], "A": [55, 56, 57, 58, 59, 60, 64, 64, 76, 76, 76, 80, 83, 86, 92, 92, 132, 132, 169, 173, 178, 182, 183, 184, 197, 197, 218, 223, 223, 229, 229, 238, 241, 241, 245, 248, 248, 248, 257, 258, 263, 265]}, "dispersion_cm-1": {"(ζ, 0, 0)": {"ζ = 0": [0, 0, 0, 62, 62, 69, 69, 76, 78, 79, 88, 88, 91, 94, 104, 104, 105, 123, 138, 142, 181, 184, 193, 196, 203, 205, 215, 220, 221, 226, 236, 236, 237, 238, 245, 246, 249, 255, 262, 263, 271, 272], "ζ = 1/4*": [35, 37, 51, 59, 65, 67, 73, 76, 82, 83, 86, 90, 92, 96, 101, 103, 109, 123, 140, 145, 175, 177, 185, 193, 202, 206, 211, 222, 224, 226, 232, 234, 238, 242, 246, 248, 252, 253, 259, 264, 266, 271], "ζ = 1/2": [52, 56, 57, 59, 62, 63, 71, 72, 86, 88, 95, 95, 96, 100, 102, 104, 118, 118, 145, 147, 165, 167, 185, 188, 199, 205, 209, 222, 225, 227, 227, 233, 240, 245, 246, 249, 250, 255, 256, 258, 269, 272]}, "(ζ, ζ, 0)": {"ζ = 0": [0, 0, 0, 62, 62, 69, 69, 76, 78, 79, 88, 88, 91, 94, 104, 104, 105, 123, 138, 142, 181, 184, 193, 196, 203, 205, 215, 220, 221, 226, 236, 236, 237, 238, 245, 246, 249, 255, 262, 263, 271, 272], "ζ = 1/4*": [39, 55, 57, 60, 65, 67, 73, 74, 77, 81, 84, 86, 89, 93, 97, 101, 119, 124, 144, 154, 175, 178, 179, 192, 201, 208, 211, 223, 225, 228, 231, 233, 238, 242, 246, 249, 251, 255, 258, 261, 262, 268], "ζ = 1/2": [46, 46, 54, 54, 59, 61, 66, 66, 67, 67, 76, 78, 90, 94, 103, 103, 128, 128, 162, 164, 184, 184, 190, 192, 197, 197, 215, 223, 223, 229, 229, 235, 240, 240, 245, 248, 248, 248, 257, 258, 263, 265]}, "(0, 0, ζ)": {"ζ = 0": [0, 0, 0, 62, 62, 69, 69, 76, 78, 78, 88, 88, 91, 94, 104, 104, 104, 127, 138, 142, 181, 184, 193, 193, 203, 205, 217, 220, 220, 233, 236, 236, 238, 238, 244, 246, 249, 249, 263, 263, 271, 272], "ζ = 1/4*": [20, 20, 28, 54, 54, 73, 73, 76, 79, 79, 81, 90, 90, 91, 102, 102, 109, 123, 142, 144, 183, 186, 193, 193, 199, 202, 219, 220, 220, 236, 236, 236, 239, 239, 244, 245, 251, 251, 261, 261, 272, 273], "ζ = 1/2": [37, 37, 40, 40, 54, 55, 74, 74, 79, 79, 85, 86, 94, 94, 99, 99, 116, 117, 145, 146, 186, 188, 193, 193, 193, 198, 220, 220, 221, 236, 236, 239, 239, 239, 243, 244, 254, 254, 257, 257, 273, 273]}}, "density_of_states": {"bin_width_cm-1": 20, "percent_of_modes": [0, 1, 7, 13, 13, 5, 3, 4, 5, 8, 5, 14, 16, 6]}, "mean_frequency_cm-1": 161, "mean_frequency_by_element_cm-1": {"Zn": 143, "Mn": 169, "Ga": 178, "Se": 153}, "debye_temperature_of_the_mean_frequency_K": 308, "widest_gap_cm-1": 6, "branch_groups": [{"branches": 18, "range_cm-1": [0, 132], "kinetic_energy_percent": {"Se": 59, "Ga": 27}}, {"branches": 24, "range_cm-1": [138, 273], "kinetic_energy_percent": {"Se": 56, "Ga": 30}}], "zero_point_energy_meV_per_atom": 29.9, "vibrational_free_energy_meV_per_atom": {"50 K": 29, "100 K": 24, "200 K": 4, "298 K": -28, "600 K": -169, "1000 K": -415}, "vibrational_entropy_J_per_K_mol_atoms": {"50 K": 4.7, "100 K": 13.1, "200 K": 26.5, "298 K": 35.6, "600 K": 52.5, "1000 K": 65.1}, "isochoric_heat_capacity_J_per_K_mol_atoms": {"50 K": 8.2, "100 K": 16.1, "200 K": 21.9, "298 K": 23.5, "600 K": 24.6, "1000 K": 24.8}, "isochoric_specific_heat_at_298_K_J_per_g_K": 0.319, "mean_on_site_force_constant_N_per_m": {"Zn": 94, "Mn": 110, "Ga": 158, "Se": 134}, "rms_displacement_along_one_axis_at_298_K_Å": {"Zn": 0.113, "Mn": 0.115, "Ga": 0.102, "Se": 0.102}, "rms_displacement_along_one_axis_at_0_K_Å": {"Zn": 0.049, "Mn": 0.05, "Ga": 0.044, "Se": 0.043}, "rms_displacement_by_axis_at_298_K_Å": {"Zn": {"c": 0.117, "perpendicular to c": 0.11}, "Mn": {"c": 0.121, "perpendicular to c": 0.112}, "Ga": {"c": 0.099, "perpendicular to c": 0.104}, "Se": {"c": 0.102, "perpendicular to c": 0.101}}}, "ground_state": {"method": "r²SCAN+rVV10", "program": "dft", "energy_above_hull_meV_per_atom": 1, "magnetic_order": "antiferromagnetic"}, "notes_on_the_results": {"notes": ["The optical frequencies at Γ are without the shift of the longitudinal modes, which takes none above the highest.", "The zone's boundary is listed only where a wave doubles the cell. The softest mode there has 58% of its kinetic energy on Se, 28% on Ga and 13% on Zn, and moves the atoms mostly perpendicular to c.", "The forces are those of its calculated antiferromagnetic order at 0 K."]}, "run_times": {"this_property": ["r²SCAN+rVV10 single point, 201 runs (spin-polarised): from 41 s (28 atoms, 32 k-points) to 3.5 min (56 atoms, 16 k-points) on 16 vCPUs, summing to 5.8 h.", "PBEsol+U single point (28 atoms, 16 k-points, spin-polarised): 41 s on 4 vCPUs (AMD EPYC).", "PBEsol+U single point (28 atoms, 64 k-points, spin-polarised): 43 s on 16 vCPUs (AMD EPYC).", "PBEsol+U relaxation (28 atoms, 16 k-points, spin-polarised, 5 steps): 28 s on 16 vCPUs (AMD EPYC).", "PBEsol+U single point with band energies, 2 runs (28 atoms, 64 k-points, spin-polarised): 47 s (bands at 5 k-points) and 85 s (bands at 50 k-points) on 16 vCPUs (AMD EPYC).", "PBEsol+U DFPT permittivity and Born charges with their ground state (28 atoms, 24 k-points, further k-points of its own for the field's response, spin-polarised): 4.6 min on 16 vCPUs (AMD EPYC).", "phonopy, phonon spectrum and thermal properties from given force constants (14 atoms): 4 s on 4 vCPUs (AMD EPYC).", "phonopy, phonon density of states from given force constants (14 atoms): 2 s on 4 vCPUs (AMD EPYC).", "phonopy, phonon dispersion from given force constants (14 atoms): 1 s on 4 vCPUs (AMD EPYC).", "Together these used 95 vCPU-hours."]}}